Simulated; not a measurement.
{"formula": "KHF2", "space_group": "I4/mcm", "property": "a structure, formation energy and energy above competing phases from up to four learned potentials", "method": {"name": "a look by learned potentials, starting from the crystal as relaxed in r²SCAN", "program": "UPET 0.3.1; MACE 0.3.16; ASE 3.30", "run_in": "the learned potential PET-MAD", "as_run": ["Learned potentials relaxed the crystal again, with its symmetry kept, so the structure and all values here come from their relaxations and not from DFT's. They give no moments and no gap. This is PET-MAD's structure."], "in_general": "Up to four learned potentials, and not DFT, relax the crystal, its elements and its likeliest competing phases: PET-MAD 1.6 and PET-OMATPES, which learned r²SCAN, and PET-OMat and MACE-MPA-0, which learned PBE. The first that suits it gives the values. None has dispersion or tells magnetic orders apart. For nine in ten dense, nonmagnetic crystals, volume was within 1% of r²SCAN's, and energy above competing phases within 25 meV per atom. ASE relaxes each structure, and our own scripts compare their energies. A gas is taken as a solid, with a fixed correction to r²SCAN's gas in the potentials that learned that functional."}, "notes": ["potential | learned from | space group | volume (Å³ per atom) | formation energy (eV per atom) | height above the lowest mixture (meV per atom) | height above the formula's lowest other listed structure (meV per atom)", "Fixed settings of the potentials' relaxations of a crystal and its competing phases, unless a run says otherwise: BFGS moves the atoms and the cell together, in steps of up to 0.15 Å, until the forces are under 0.003 eV/Å or ten energies in a row lie within 0.04 meV per atom. It stops after 300 steps, or fewer in a cell of over 20 atoms, and has then settled only if its energy moved by under 2 meV per atom in the last fifth of those steps."], "structure": {"cell": {"a": 5.613, "c": 6.732}, "sites": [["K", "4a", 0, 0, 0.25], ["H", "4d", 0, 0.5, 0], ["F", "8h", 0.1434, 0.6434, 0]], "relaxed_in": "r²SCAN", "starting_structure": "a measured one from the Crystallography Open Database"}, "values": {"volume_in_a_learned_potential_at_its_own_relaxed_structure_in_Å³_per_atom": 13.26, "formation_energy_in_a_learned_potential_at_its_own_relaxed_structures_in_eV_per_atom": -2.449, "energy_above_competing_phases_in_a_learned_potential_at_its_own_relaxed_structures_in_meV_per_atom": -47}, "notes_on_the_results": {"notes": ["Learned potentials relaxed the crystal again, with its symmetry kept, so the structure and all values here come from their relaxations and not from DFT's. They give no moments and no gap. This is PET-MAD's structure.", "Relaxed KHF₂: space group I4/mcm, 8 atoms in the primitive cell, 13.26 Å³ per atom, 2.45 g/cm³", "{\"group\": \"I4/mcm\", \"cell\": {\"a\": 5.613, \"c\": 6.732}, \"sites\": [[\"K\", \"4a\", 0, 0, 0.25], [\"H\", \"4d\", 0, 0.5, 0], [\"F\", \"8h\", 0.1434, 0.6434, 0]]}", "Neighbours: K has 8 F at 2.74 Å [KF₈ square antiprism]. H has 2 F at 1.14 Å (180° apart). F has 1 H at 1.14 Å and 4 K at 2.74 Å. The shortest K–K distance is 3.37 Å.", "PET-MAD | r²SCAN | I4/mcm | 13.26 | −2.449 | −47 | −14", "PET-OMATPES | r²SCAN | I4/mcm | 13.18 | −2.455 | −48 | −28", "PET-OMat | PBE | I4/mcm | 14.22 | −2.276 | −39 | 7", "MACE-MPA-0 | PBE | I4/mcm | 14.44 | −2.279 | −42 | 4", "Each potential's energies are on its own scale. It relaxed the elements too, and the listed phases that were likeliest to compete: 5 compounds of other formulas and one other structure of this formula. In PET-MAD the energy above these competing phases is −47 meV per atom, which is the height above the mixture.", "In each potential, the lowest mixture is 75% KH₂F₃ (structure by analogy, space group P2_12_12_1) and 25% KF (from the Materials Project, space group Fm-3m), by atoms. In each potential, the formula's lowest other listed structure is KHF₂ (structure by analogy, space group R-3m).", "Relaxing the crystal took 2 steps in PET-MAD, 7 steps in PET-OMATPES (from PET-MAD's result), 15 steps in PET-OMat and 14 steps in MACE-MPA-0."]}, "run_times": {"this_calculation": ["The learned potentials MACE-MPA-0, PET-MAD, PET-OMat and PET-OMATPES, relaxation in each, 12 runs: from 13 s (2 atoms) to 2.3 min (56 atoms) on 4 vCPUs (AMD EPYC), summing to 10 min."]}}